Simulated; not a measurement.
{"formula": "Mg2Ag2Zn15", "space_group": "R-3m", "property": "optical response and colour of a metal", "method": {"name": "r²SCAN", "program": "dft", "known_error": "In our tests on 21 metals, its reflectance near 633 nm missed the measured one by 4 percentage points in the median, but by 19 to 28 in copper, TiN and AuAl₂, and in an earlier test by 38 in VN."}, "notes": ["The spectrum is that of independent particles, without local fields or spin–orbit coupling. The free electrons' damping isn't calculated, but taken as 0.1 eV. The transitions between bands are smeared by 0.1 eV, and their lifetimes, which would smooth peaks and dips, are left out.", "A reflectance is a flat surface's at normal incidence, and the colour is that of its mirror reflection in daylight. They and ε are means over polarisations. The film is free-standing and has that mean ε, and the sunlight is AM1.5G. The sphere is far smaller than the wavelength, and a value for a range is a mean over photon energy.", "The lowest plasmon is taken as the first energy at which ε₁ rises through zero with an ε₂ under 2, or under 5 if that zero is sharp. The strongest peak of energy loss can lie far higher. Over 8 eV ε₁ often grazes zero, so the plasmon can be many eV wide, and another zero could have counted. Its energy hasn't been tested against measurement."], "values": {"unscreened_plasma_energy_of_free_electrons_eV": 5.74, "least_unscreened_plasma_energy_over_polarisations_eV": 5.65, "polarisation_of_plasmon_and_onset": "none, as they are those of the mean ε", "lowest_plasmon_eV": 11.26, "interband_onset_eV": null, "reflectance_percent": {"450 nm": 78, "550 nm": 77, "633 nm": 73, "650 nm": 72}, "permittivity_at_633_nm": {"ε1": -17, "ε2": 34}, "interband_ε2": {"0.5 eV": 164, "0.75 eV": 79, "1 eV": 57, "1.25 eV": 42, "1.5 eV": 32, "2 eV": 34, "3 eV": 11, "5 eV": 2.4}, "plasmonic_quality_−ε1/ε2_at_633_nm": 0.5, "colour_CIELAB": {"L*": 90, "a*": -2, "b*": -1, "C*": 2}, "sunlight_absorbed_by_an_opaque_piece_percent": 22, "daylight_through_a_10_nm_film_percent": 11, "width_of_hyperbolic_range_eV": 0.0, "absorption_of_a_small_sphere_in_water_um2_per_um3": {"400 to 700 nm": 7.4, "700 to 1350 nm": 2.7}, "mean_interband_ε2_from_800_to_2500_nm": 66}, "structure": {"cell": {"a": 8.95, "c": 12.743}, "sites": [["Mg", "6c", 0, 0, 0.3497], ["Ag", "6c", 0, 0, 0.1133], ["Zn", "9d", 0.5, 0, 0.5], ["Zn", "18f", 0.3033, 0, 0], ["Zn", "18h", 0.1612, 0.8388, 0.4868]], "relaxed_in": "r²SCAN", "starting_structure": "a calculated one from the Alexandria database"}, "ground_state": {"method": "r²SCAN", "program": "dft", "energy_above_hull_meV_per_atom": 36, "magnetic_order": "none"}, "notes_on_the_results": {"notes": ["The free electrons' plasma energy is 5.74 eV (5.7 across c and 5.9 along c). With the transitions between bands, the lowest plasmon lies at 11.26 eV, where the mean ε₁ rises through zero and ε₂, with the free electrons' part, is 0.93.", "The mean ε₂ of the transitions between bands is already over 1 at 0.3 eV, the lowest energy that is looked at, so no onset is given. A clear window, in which it stays under 1 just above the plasmon, is looked for only where the plasmon lies under 5 eV.", "At 633 nm, depending on the polarisation, it reflects 75% across c and 67% along c, a contrast of 8 points.", "The absorption of a small sphere of it in water has no strong, clear peak between 0.5 and 5 eV, but rises to 122 μm² per μm³ by 5 eV. The sphere's plasmon needs ε₁ near −3.5 and a small ε₂."]}, "run_times": {"this_property": ["r²SCAN single point with independent-particle optics (19 atoms, 200 k-points, 210 bands, k·p interpolation between the k-points): 3.5 min on 4 vCPUs (AMD EPYC)."]}}